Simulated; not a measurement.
{"formula": "V2WCr", "space_group": "Fm-3m", "property": "plasma frequency and Fermi velocity", "method": {"name": "r²SCAN", "program": "The DFT code and BoltzTraP2 26.3.1", "known_error": "In our tests on 28 metals, its plasma frequencies missed the measured ones by 13% in the median and were mostly too high, most of all in the magnets Fe and FeSn, at 1.7 and 2.6 times the measured."}, "notes": ["BoltzTraP2 interpolated the bands from 512 irreducible k-points. The sums over the Fermi surface are at 300 K, without spin–orbit coupling, averaged over magnetic domains. The plasma frequency is Drude's, unscreened. All electrons are taken to have one mean free path λ, which isn't calculated. Correlations that make electrons heavier are left out.", "These are the figures of the magnetic order that is given, and can change much with that order.", "The remaining notes are on the crystal's structure and ground state.", "r²SCAN puts the magnetic metals Cr, Fe and Co too low in energy beside many of their compounds, so one that has been made can seem unstable, most of all where that element is among its competing phases.", "r²SCAN can give a metal moments that are too large, or that the real one lacks, and can choose the wrong order."], "caution": "The crystal's structure or ground state is in some doubt; see the notes after the results.", "values": {"plasma_frequency_eV": 4.94, "rms_fermi_velocity_1e5_m_per_s": 4.29, "resistivity_times_mean_free_path_1e-16_ohm_m2": 9.15}, "structure": {"cell": {"a": 6.026}, "sites": [["V", "8c", 0.25, 0.25, 0.25], ["W", "4a", 0, 0, 0], ["Cr", "4b", 0.5, 0.5, 0.5]], "relaxed_in": "r²SCAN", "starting_structure": "a calculated one from the Alexandria database"}, "ground_state": {"method": "r²SCAN", "program": "dft", "energy_above_hull_meV_per_atom": 65, "magnetic_order": "antiferromagnetic"}, "notes_on_the_results": {"notes": ["On their own k-mesh, these sums have 0.69 states per eV and atom at the Fermi level.", "The remaining notes are on the crystal's structure and ground state.", "In its magnetic order, a distortion strains the crystal by up to 3.0%, which is averaged out in the structure that is given."]}, "run_times": {"this_property": ["r²SCAN single point with band energies, 5 runs (8 atoms, 864 k-points, spin-polarised): from 16 s (bands at 98 k-points) to 29 s (bands at 213 k-points) on 16 vCPUs (Intel Xeon), summing to 1.9 min.", "BoltzTraP2, band interpolation and Boltzmann transport, 3 runs (8 atoms, 10 bands): from 5 s (98 irreducible k-points) to 8 s (512 irreducible k-points) on 4 vCPUs (AMD EPYC), summing to 19 s.", "Together these used 31 vCPU-minutes."]}}